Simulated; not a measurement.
{"material": "amorphous SiO₂/largely crystalline HfO₂ with an oxide layer of 75% Nb and 25% B", "family": "dipole layers between amorphous silica and largely crystalline hafnia", "design": {"dopant": "Nb", "codopant": "B", "share": 25}, "added_cations_1e14_per_cm2": {"B": 1.81, "Nb": 5.44}, "method": "Learned potentials made this structure. NEP89 quenched the two films, and PET-MAD relaxed them, and then, with every mass set to 25 u, melted the middle of the stack at 5000 K, held it at 3200 K for 4.5 ps, cooled it to 1400 K in 9 ps and then to 100 K, and relaxed it. r²SCAN at 500 eV (PAW, Γ point, dipole correction) then relaxed it for up to 12 steps, towards 0.12 eV/Å. Atoms tagged 0 stayed where the potentials put them, and those tagged 2 moved as one body. The undoped stacks' and crystalline oxides' values were calculated beforehand in the DFT code, with the same PAW files. A threshold shift is the vacuum step of a blank, which is the same stack with a layer of HfO₂, less this stack's.", "check_against_measurements": "This method missed its check: for six elements, differences between mean shifts were 0.32 V off, where 0.25 was allowed and predicting no change gives 0.44. That supports a large change's direction, and not its size. The other quantities are unchecked. No measured shift was compared for B. No measured shift was compared for Nb.", "limits": "There is no silicon channel, gate metal or fixed charge, and the layer was put at the interface by hand. The potentials have no explicit long-range electrostatics. PET-MAD's energies favour large dipoles more than r²SCAN's do, so it probably exaggerates differences between layers. The slab's free faces can set its gap. The melt's height is fixed by an assumed volume for each oxide, which the added thickness mostly repeats.", "note": "This is one small glass. Its step scatters from glass to glass by 0.6 to 1.2 V, depending on the layer, so only the mean of many is a prediction. A state's shares are as the DFT code divides it among the atoms, and another division would give other shares.", "zero_of_the_shifts": "The blank only adds HfO₂ to HfO₂, which should shift nothing, yet its vacuum step lies 0.26 ± 0.05 V from that of the stack with no layer, for an unknown cause. So the zero of these shifts is unsure by about that much, and those from the blank were mostly more negative than the measured ones. This layer's mean shift is negative from the blank and positive from the stack with no layer, so the calculation doesn't show which way it moves a threshold.", "threshold_shift_of_all_cells_V": {"mean": -0.247, "standard_error": 0.063, "cells": 122, "mean_from_the_stack_with_no_layer": 0.011}, "r2SCAN": {"vacuum_step_hafnia_less_silica_eV": -1.393, "slab_gap_eV": 3.353, "highest_filled_state_shares": {"O": 0.95, "Si": 0.0, "Hf": 0.04, "B": 0.0, "Nb": 0.0}, "lowest_empty_state_shares": {"O": 0.32, "Si": 0.0, "Hf": 0.07, "B": 0.0, "Nb": 0.61}, "threshold_shift_V": -0.309, "largest_force_left_eV_per_angstrom": 0.656, "dopants": {"B": {"effective_coordination_number": 2.95, "oxygen_bond_angstrom": 1.369, "share_of_its_oxygens_on_Si": 0.17, "share_of_its_oxygens_on_Hf": 0.67}, "Nb": {"effective_coordination_number": 4.52, "oxygen_bond_angstrom": 1.913, "share_of_its_oxygens_on_Si": 0.2, "share_of_its_oxygens_on_Hf": 0.64}}, "Si_O_Si_bridges": 43, "oxygens_on_one_Si": 10, "O_O_bonds": 0}, "structure_from_the_learned_potentials": {"cell_angstrom": [10.5, 10.5, 29.0], "elements": "O O O O O Si Si Si Si O Si Si O O O O O O O O Si Si O O Si Si O O O O Si O O Si Si O O Si O O Si Si Si Si O Si O O O O O O Si Si O O O Si O O O O O Si O O O O O Si O O Hf O Hf Hf Hf Hf O O O O O O O O O O O Hf O O O O O O O O O O O O O O Hf Hf Hf O O O O O Hf Hf Hf O O O O O Hf Hf Hf Hf Hf Hf O Hf O Hf Hf O O O O O Hf Hf O O Hf O O O O B O O Nb O O O B Nb O O Nb O O O O O O Nb O Nb O Nb O O", "tags": "01101001111001001110010101100011110000111111101110000111000000000011100122111121112121122122212112121221121221212121121212212222112211112122211211111111111111111111111111", "positions_angstrom": [[1.5, 6.109, 8.48], [8.535, 1.545, 11.9], [10.293, 8.632, 12.768], [9.453, 1.032, 5.153], [1.339, 6.551, 12.674], [4.208, 8.184, 6.158], [9.647, 2.476, 5.948], [1.202, 6.148, 14.268], [0.804, 7.82, 11.745], [4.251, 10.136, 11.015], [7.939, 4.821, 9.348], [3.072, 6.487, 8.347], [7.533, 4.379, 7.85], [9.25, 3.908, 12.855], [8.498, 3.562, 5.535], [2.8, 2.696, 7.472], [2.115, 1.533, 9.67], [0.314, 2.722, 11.123], [5.789, 7.407, 11.508], [9.347, 2.106, 7.511], [7.524, 4.675, 6.263], [9.254, 2.992, 11.561], [7.769, 8.031, 7.592], [2.946, 3.192, 11.549], [6.704, 9.218, 7.622], [0.011, 6.67, 8.848], [0.904, 4.607, 14.705], [3.265, 4.152, 5.388], [8.193, 6.123, 5.879], [9.105, 8.671, 5.352], [1.803, 2.123, 11.139], [6.483, 0.877, 10.341], [9.08, 0.473, 9.659], [7.972, 0.447, 10.857], [9.963, 10.041, 5.665], [0.976, 9.902, 5.145], [5.645, 8.907, 6.437], [2.952, 1.328, 8.337], [10.476, 7.061, 14.824], [5.29, 2.587, 12.836], [5.268, 6.119, 10.625], [2.907, 9.984, 11.926], [9.545, 8.208, 14.161], [4.178, 3.734, 12.465], [9.32, 5.655, 9.207], [2.338, 2.895, 5.916], [9.232, 9.234, 15.386], [3.932, 6.546, 9.773], [6.624, 5.643, 9.851], [3.351, 7.867, 7.512], [0.69, 3.065, 5.784], [9.98, 10.101, 7.287], [4.397, 5.188, 6.026], [5.254, 10.488, 9.772], [5.873, 9.174, 9.04], [4.872, 4.936, 11.65], [5.934, 4.643, 5.823], [2.359, 10.478, 5.76], [3.961, 5.355, 7.595], [3.424, 9.337, 5.338], [2.252, 0.192, 7.392], [2.692, 1.472, 5.166], [4.458, 0.77, 8.601], [8.807, 7.499, 6.485], [10.143, 7.243, 7.348], [4.354, 6.725, 5.411], [0.162, 7.465, 10.286], [8.345, 3.604, 10.337], [7.815, 9.409, 11.388], [9.003, 0.622, 8.068], [7.481, 0.161, 7.639], [2.042, 8.769, 11.331], [3.826, 5.066, 23.426], [4.976, 3.315, 23.851], [5.927, 8.596, 19.59], [2.869, 4.245, 15.649], [7.731, 4.982, 19.806], [9.319, 3.496, 14.835], [10.226, 3.325, 23.855], [1.321, 10.273, 20.173], [6.686, 6.762, 20.132], [4.076, 10.05, 20.143], [2.534, 3.322, 23.802], [9.584, 5.507, 19.28], [5.296, 5.066, 22.037], [6.513, 3.334, 20.212], [3.88, 3.362, 19.466], [5.295, 8.568, 22.034], [10.222, 10.324, 23.85], [3.202, 0.48, 16.408], [7.78, 10.322, 23.8], [7.822, 8.572, 21.843], [5.297, 1.569, 22.032], [6.556, 2.041, 18.007], [2.531, 10.319, 23.797], [10.165, 8.661, 18.304], [2.017, 7.519, 17.794], [2.575, 1.574, 21.842], [1.215, 1.853, 18.528], [2.573, 8.573, 21.838], [7.582, 2.403, 14.785], [4.973, 10.318, 23.847], [4.971, 6.816, 23.849], [1.351, 3.68, 20.253], [3.827, 7.17, 16.77], [1.161, 10.324, 22.324], [2.989, 1.187, 19.689], [7.824, 5.07, 21.845], [10.222, 6.821, 23.851], [2.011, 0.821, 12.091], [7.779, 6.825, 23.8], [1.143, 6.944, 20.088], [6.415, 3.318, 22.325], [7.614, 1.626, 19.644], [1.164, 3.325, 22.326], [3.65, 9.012, 15.669], [2.139, 2.272, 15.739], [7.826, 1.574, 21.844], [6.719, 10.367, 20.172], [7.783, 3.322, 23.802], [0.056, 3.55, 18.594], [3.824, 8.567, 23.423], [9.074, 8.571, 23.428], [2.743, 5.087, 19.622], [6.41, 6.818, 22.326], [9.077, 5.071, 23.429], [2.53, 6.823, 23.793], [3.829, 1.568, 23.426], [8.944, 0.587, 18.143], [0.507, 10.492, 18.256], [6.412, 10.32, 22.325], [0.045, 8.573, 22.038], [4.045, 1.505, 17.912], [2.509, 10.049, 18.116], [8.966, 6.706, 17.153], [7.191, 8.691, 18.015], [9.078, 1.574, 23.429], [2.774, 8.469, 19.639], [0.047, 1.577, 22.038], [2.575, 5.068, 21.84], [1.16, 6.822, 22.322], [3.765, 6.774, 20.052], [4.573, 0.982, 15.07], [0.045, 5.072, 22.036], [3.601, 4.253, 13.874], [4.062, 9.008, 14.338], [3.223, 9.617, 13.465], [1.054, 0.31, 16.197], [0.199, 6.843, 18.349], [4.735, 3.372, 16.183], [5.793, 6.855, 16.205], [6.506, 10.461, 13.202], [0.954, 1.524, 15.499], [5.166, 3.257, 17.949], [2.58, 6.362, 15.196], [6.738, 4.769, 17.955], [6.669, 8.566, 12.692], [4.506, 8.35, 18.24], [8.961, 3.106, 19.712], [3.752, 5.224, 17.489], [10.469, 1.85, 14.701], [5.198, 8.396, 13.949], [9.705, 3.548, 16.824], [7.378, 5.944, 16.549], [6.879, 0.099, 15.966], [8.127, 9.802, 16.875], [8.031, 7.734, 13.697], [6.116, 1.484, 14.174], [7.884, 5.049, 15.1], [1.277, 5.093, 18.006]]}, "structure_after_r2SCAN": {"cell_angstrom": [10.5, 10.5, 29.0], "elements": "O O O O O Si Si Si Si O Si Si O O O O O O O O Si Si O O Si Si O O O O Si O O Si Si O O Si O O Si Si Si Si O Si O O O O O O Si Si O O O Si O O O O O Si O O O O O Si O O Hf O Hf Hf Hf Hf O O O O O O O O O O O Hf O O O O O O O O O O O O O O Hf Hf Hf O O O O O Hf Hf Hf O O O O O Hf Hf Hf Hf Hf Hf O Hf O Hf Hf O O O O O Hf Hf O O Hf O O O O B O O Nb O O O B Nb O O Nb O O O O O O Nb O Nb O Nb O O", "tags": "01101001111001001110010101100011110000111111101110000111000000000011100122111121112121122122212112121221121221212121121212212222112211112122211211111111111111111111111111", "positions_angstrom": [[1.5, 6.109, 8.48], [8.508, 1.587, 11.89], [10.229, 8.828, 12.637], [9.453, 1.032, 5.153], [1.201, 6.699, 12.601], [4.208, 8.184, 6.158], [9.647, 2.476, 5.948], [1.045, 6.357, 14.2], [0.735, 7.975, 11.66], [4.263, 10.17, 11.016], [7.941, 4.856, 9.327], [3.072, 6.487, 8.347], [7.533, 4.379, 7.85], [9.142, 4.062, 12.677], [8.498, 3.562, 5.535], [2.8, 2.696, 7.472], [2.054, 1.491, 9.636], [0.263, 2.75, 11.086], [5.736, 7.437, 11.492], [9.347, 2.106, 7.511], [7.524, 4.675, 6.263], [9.2, 3.026, 11.478], [7.769, 8.031, 7.592], [2.879, 3.316, 11.334], [6.704, 9.218, 7.622], [0.014, 6.683, 8.836], [0.667, 4.836, 14.63], [3.265, 4.152, 5.388], [8.193, 6.123, 5.879], [9.105, 8.671, 5.352], [1.761, 2.185, 11.06], [6.483, 0.929, 10.291], [9.084, 0.496, 9.659], [7.953, 0.485, 10.838], [9.963, 10.041, 5.665], [0.976, 9.902, 5.145], [5.645, 8.907, 6.437], [2.952, 1.328, 8.337], [10.407, 7.357, 14.775], [5.082, 2.589, 12.746], [5.289, 6.158, 10.57], [2.896, 10.081, 11.905], [9.464, 8.459, 14.038], [4.089, 3.801, 12.308], [9.353, 5.644, 9.225], [2.338, 2.895, 5.916], [9.102, 9.599, 15.108], [3.934, 6.579, 9.755], [6.668, 5.75, 9.804], [3.351, 7.867, 7.512], [0.69, 3.065, 5.784], [9.98, 10.101, 7.287], [4.397, 5.188, 6.026], [5.264, 10.506, 9.766], [5.875, 9.183, 9.043], [4.931, 4.915, 11.521], [5.934, 4.643, 5.823], [2.359, 10.478, 5.76], [3.961, 5.355, 7.595], [3.424, 9.337, 5.338], [2.252, 0.192, 7.392], [2.692, 1.472, 5.166], [4.458, 0.77, 8.601], [8.807, 7.499, 6.485], [10.143, 7.243, 7.348], [4.354, 6.725, 5.411], [0.131, 7.579, 10.201], [8.282, 3.573, 10.244], [7.783, 9.448, 11.348], [9.003, 0.622, 8.068], [7.481, 0.161, 7.639], [2.005, 8.896, 11.276], [3.162, 5.351, 23.178], [4.312, 3.6, 23.603], [5.61, 8.848, 19.379], [2.703, 4.37, 15.406], [7.201, 5.237, 19.57], [8.912, 3.872, 14.641], [9.562, 3.61, 23.607], [0.661, 10.693, 19.87], [6.094, 6.973, 19.926], [3.406, 10.475, 20.068], [1.87, 3.608, 23.554], [8.954, 5.932, 18.913], [4.632, 5.352, 21.789], [5.959, 3.553, 19.941], [3.379, 3.523, 19.382], [4.631, 8.853, 21.786], [9.558, 10.609, 23.602], [2.944, 0.595, 16.207], [7.116, 10.608, 23.552], [7.158, 8.857, 21.595], [4.633, 1.855, 21.784], [6.086, 2.158, 17.791], [1.867, 10.605, 23.549], [9.715, 9.043, 17.776], [1.571, 7.802, 17.556], [1.911, 1.86, 21.594], [0.568, 2.3, 17.944], [1.909, 8.859, 21.59], [7.318, 2.637, 14.638], [4.309, 10.604, 23.599], [4.306, 7.102, 23.601], [0.721, 3.853, 19.97], [3.509, 7.289, 16.784], [0.497, 10.61, 22.076], [2.42, 1.534, 19.482], [7.16, 5.356, 21.597], [9.558, 7.106, 23.603], [2.045, 0.953, 12.088], [7.115, 7.11, 23.552], [0.374, 7.495, 19.803], [5.75, 3.604, 22.077], [7.159, 1.844, 19.406], [0.5, 3.61, 22.078], [3.564, 9.105, 15.645], [1.985, 2.422, 15.387], [7.162, 1.859, 21.596], [6.135, 10.687, 19.968], [7.119, 3.607, 23.554], [-0.564, 3.949, 18.26], [3.159, 8.853, 23.175], [8.41, 8.857, 23.18], [2.218, 5.202, 19.397], [5.746, 7.104, 22.078], [8.413, 5.356, 23.181], [1.865, 7.109, 23.545], [3.165, 1.854, 23.178], [8.462, 0.776, 17.923], [0.068, 10.877, 17.909], [5.748, 10.605, 22.077], [-0.619, 8.859, 21.79], [3.532, 1.799, 17.695], [2.051, 10.358, 17.945], [8.39, 7.266, 16.655], [6.768, 8.922, 17.865], [8.413, 1.859, 23.181], [2.261, 8.821, 19.456], [-0.617, 1.862, 21.79], [1.91, 5.354, 21.592], [0.495, 7.108, 22.074], [2.977, 6.977, 19.797], [4.437, 1.147, 15.034], [-0.619, 5.358, 21.788], [3.434, 4.418, 13.642], [4.02, 9.076, 14.329], [3.194, 9.71, 13.451], [0.871, 0.478, 15.869], [-0.257, 7.232, 18.07], [4.527, 3.651, 16.048], [5.419, 6.832, 16.216], [6.368, 10.542, 13.051], [0.738, 1.771, 15.345], [4.766, 3.451, 17.858], [2.449, 6.509, 15.078], [6.274, 4.923, 17.781], [6.593, 8.64, 12.639], [4.04, 8.623, 18.234], [8.432, 3.429, 19.458], [3.28, 5.313, 17.432], [10.071, 2.266, 14.956], [5.161, 8.471, 13.955], [8.772, 4.483, 16.637], [7.094, 5.97, 16.264], [6.745, 0.2, 15.712], [7.899, 9.802, 16.672], [7.996, 7.848, 13.592], [5.963, 1.531, 14.085], [7.401, 5.358, 14.595], [0.754, 5.431, 17.877]]}, "run_times": ["melt and quench of 2 cells with the learned potential PET-MAD, 64 runs (170 atoms): 2,084 to 5,626 s each on 4 vCPUs (AMD EPYC, Intel Xeon).", "r²SCAN relaxation, 126 runs (170 atoms): 123 to 1,141 s each on 16 vCPUs (AMD EPYC, Intel Xeon).", "HSE06 single point, 4 runs (170 atoms): 560 to 1,243 s each on 16 vCPUs (Intel Xeon)."]}